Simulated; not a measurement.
{"formula": "Na2Ni(CN)4·3H2O", "space_group": "P-1", "property": "band gap under pressure", "method": {"name": "r²SCAN+rVV10, from cells of slightly less and more volume with the shape and atoms relaxed, at 0 K", "program": "dft", "known_error": "In our tests of r²SCAN on nine mostly stiff crystals without moments, the gap's dE/d ln V was on average 1.0 eV from the measured one and its dE/dP 7 meV per GPa, though a soft crystal's error per GPa can be many times that."}, "notes": ["The remaining notes are on the crystal's structure and ground state.", "The gap in r²SCAN+rVV10 is typically 20 to 30% too narrow, by our tests."], "caution": "The crystal's structure or ground state is in some doubt; see the notes after the results.", "values": {"gap_slope_with_pressure_meV_per_GPa": -156, "gap_slope_with_log_volume_eV": 3.38, "least_direct_gap_slope_with_log_volume_eV": 3.38, "hydrostatic_bulk_modulus_GPa": 21.7}, "structure": {"cell": {"a": 7.03, "b": 8.769, "c": 15.044, "alpha": 89.44, "beta": 87.59, "gamma": 83.23}, "sites": [["Na", "1a", 0, 0, 0], ["Na", "1g", 0, 0.5, 0.5], ["Na", "2i", 0.2362, 0.0691, 0.1942], ["Na", "2i", 0.3171, 0.4227, 0.311], ["Na", "2i", 0.4544, 0.2571, 0.7564], ["Ni", "2i", 0.2464, 0.511, 0.9877], ["Ni", "2i", 0.2483, 0.9902, 0.5165], ["C", "2i", 0.1929, 0.465, 0.8734], ["C", "2i", 0.2137, 0.316, 0.0241], ["C", "2i", 0.2202, 0.7932, 0.5502], ["C", "2i", 0.2384, 0.0437, 0.634], ["C", "2i", 0.2744, 0.1876, 0.4824], ["C", "2i", 0.2631, 0.9343, 0.3996], ["C", "2i", 0.2781, 0.7093, 0.9565], ["C", "2i", 0.3009, 0.5531, 0.1018], ["O", "2i", 0.033, 0.8896, 0.1438], ["O", "2i", 0.0544, 0.6108, 0.3564], ["O", "2i", 0.0567, 0.2796, 0.2648], ["O", "2i", 0.4619, 0.4194, 0.6312], ["O", "2i", 0.4992, 0.2111, 0.2393], ["O", "2i", 0.4961, 0.9077, 0.1196], ["N", "2i", 0.16, 0.4358, 0.8006], ["N", "2i", 0.1923, 0.1936, 0.0499], ["N", "2i", 0.2005, 0.6686, 0.5732], ["N", "2i", 0.2369, 0.0717, 0.7095], ["N", "2i", 0.2869, 0.3132, 0.4594], ["N", "2i", 0.2993, 0.8364, 0.9394], ["N", "2i", 0.2767, 0.8968, 0.3253], ["N", "2i", 0.3331, 0.582, 0.1746], ["H", "2i", 0.0165, 0.6435, 0.7709], ["H", "2i", 0.0222, 0.7244, 0.6809], ["H", "2i", 0.0334, 0.3928, 0.6918], ["H", "2i", 0.0735, 0.1024, 0.812], ["H", "2i", 0.095, 0.7859, 0.1508], ["H", "2i", 0.1025, 0.7095, 0.3495], ["H", "2i", 0.3567, 0.497, 0.6161], ["H", "2i", 0.4168, 0.0197, 0.9012], ["H", "2i", 0.4145, 0.8671, 0.7322], ["H", "2i", 0.4356, 0.7729, 0.8175], ["H", "2i", 0.4554, 0.8652, 0.0654], ["H", "2i", 0.5074, 0.6337, 0.4244]], "relaxed_in": "r²SCAN+rVV10", "starting_structure": "a measured one from the Crystallography Open Database"}, "ground_state": {"method": "r²SCAN+rVV10", "program": "dft", "energy_above_hull_meV_per_atom": 172, "band_gap_eV": 2.27, "magnetic_order": "none"}, "notes_on_the_results": {"notes": ["With 2% less and more volume (steps of 0.02 in ln V), and the shape and atoms relaxed, the pressure changes by +0.46 and −0.41 GPa, which is a bulk modulus of 21.7 GPa. Each 1% of volume changes a by 0.82%, b by 0.13% and c by 0.06%, and the angles too.", "The r²SCAN+rVV10 gap changes by −68 meV when squeezed and by +67 meV when stretched, so dE/d ln V is 3.38 eV and dE/dP is −156.1 meV per GPa.", "The gap stays direct, so the least direct gap has nearly the same slope.", "The remaining notes are on the crystal's structure and ground state.", "Its volume ends 7% smaller than in the measured structure from which it began."]}, "run_times": {"this_property": ["r²SCAN+rVV10 relaxation in a fixed cell, 9 runs (80 atoms, 48 k-points): from 34 s (3 steps) to 3.0 min (4 steps) on 16 vCPUs, summing to 16 min.", "r²SCAN+rVV10 single point with band energies, 3 runs (80 atoms, 12 k-points, bands at 46 k-points): 33 to 56 s each on 16 vCPUs (Intel Xeon), summing to 2.2 min.", "Together these used 4.9 vCPU-hours."]}}